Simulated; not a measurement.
{"material": "amorphous SiO₂/largely crystalline HfO₂ with an oxide layer of Th, at 10.9×10¹⁴ cations/cm²", "family": "thinner and thicker dipole layers between amorphous silica and largely crystalline hafnia", "design": {"dopant": "Th", "codopant": null, "share": 50, "cations": 12}, "added_cations_1e14_per_cm2": {"Th": 10.88}, "method": "Learned potentials made this structure. NEP89 quenched the two films, and PET-MAD relaxed them, and then, with every mass set to 25 u, melted the middle of the stack at 5000 K, held it at 3200 K for 4.5 ps, cooled it to 1400 K in 9 ps and then to 100 K, and relaxed it. r²SCAN at 500 eV (PAW, Γ point, dipole correction) then relaxed it for up to 12 steps, towards 0.12 eV/Å. Atoms tagged 0 stayed where the potentials put them, and those tagged 2 moved as one body. The undoped stacks' and crystalline oxides' values were calculated beforehand in the DFT code, with the same PAW files. A threshold shift is the vacuum step of a blank, which is the same stack with a layer of HfO₂, less this stack's. The blank's layer has as many cations as this one. What HSE06 adds to the blank is taken from a blank with eight. No cell was tested for whether bonds still join the silica to the hafnia.", "check_against_measurements": "At this dose the method failed its check. With La, Al and Y, mean shifts from the blank were 0.37 V off, where predicting no shift gives 0.29, though the three came out in the measured order. From the stack with no layer, which wasn't the check's zero, they were 0.20 V off. The measured values were interpolated or scaled from other doses, and the other elements and quantities are unchecked at this one. No measured shift was compared for Th.", "limits": "There is no silicon channel, gate metal or fixed charge, and the layer was put at the interface by hand. The potentials have no explicit long-range electrostatics. PET-MAD's energies favour large dipoles more than r²SCAN's do, so it probably exaggerates differences between layers. The slab's free faces can set its gap. The melt's height is fixed by an assumed volume for each oxide, which the added thickness mostly repeats.", "note": "This is one small glass. Its step scatters from glass to glass by 0.6 to 1.2 V, depending on the layer, so only the mean of many is a prediction. A state's shares are as the DFT code divides it among the atoms, and another division would give other shares.", "zero_of_the_shifts": "The blank only adds HfO₂ to HfO₂, which should shift nothing, yet its vacuum step lies 0.41 ± 0.05 V from that of the stack with no layer, for an unknown cause. So the zero of these shifts is unsure by about that much, and those from the blank were mostly more negative than the measured ones.", "threshold_shift_of_all_cells_V": {"mean": -0.515, "standard_error": 0.069, "cells": 127, "mean_from_the_stack_with_no_layer": -0.105}, "r2SCAN": {"vacuum_step_hafnia_less_silica_eV": -0.312, "slab_gap_eV": 3.682, "highest_filled_state_shares": {"Si": 0.0, "O": 0.94, "Hf": 0.04, "Th": 0.01}, "lowest_empty_state_shares": {"Si": 0.03, "O": 0.42, "Hf": 0.02, "Th": 0.53}, "threshold_shift_V": -1.301, "largest_force_left_eV_per_angstrom": 0.075, "dopants": {"Th": {"effective_coordination_number": 5.68, "oxygen_bond_angstrom": 2.343, "share_of_its_oxygens_on_Si": 0.38, "share_of_its_oxygens_on_Hf": 0.65}}, "Si_O_Si_bridges": 39, "oxygens_on_one_Si": 18, "O_O_bonds": 0}, "structure_from_the_learned_potentials": {"cell_angstrom": [10.5, 10.5, 31.0], "elements": "Si O Si O O Si Si O Si O O O O Si O Si O O O O Si O Si O O Si Si Si O O O O Si O O Si O O O Si O O O Si O Si O O O O O O O Si Si O O O O O O O Si Si Si O Si O O Si O O Hf Hf Hf Hf Hf O O O Hf Hf O Hf Hf O O O O O O Hf O O O O O O Hf Hf O Hf O O O O O O Hf O O O Hf O Hf O Hf Hf O O O O O Hf O Hf O O O O O Hf Hf O Hf Hf O O O O O O O O O Th Th Th O O O O O O O O Th O Th O O O O Th O O O O O O Th Th Th O O O Th Th Th O", "tags": "111100101001000000000101111000010101001010100010101100110001111111110011222122222111221121121212111112121112121222121121221212121221122121112122111111111111111111111111111111111111", "positions_angstrom": [[7.966, 5.219, 8.723], [4.916, 2.104, 12.5], [0.996, 1.639, 11.176], [10.335, 0.704, 11.92], [0.617, 8.298, 5.73], [5.634, 7.336, 8.411], [3.886, 2.485, 11.288], [6.863, 6.361, 8.861], [9.352, 10.15, 11.126], [8.092, 10.269, 7.807], [0.619, 5.64, 5.866], [4.892, 7.94, 9.763], [3.835, 1.949, 5.24], [0.667, 4.243, 6.696], [4.625, 6.351, 7.585], [8.202, 0.136, 6.212], [4.425, 3.103, 7.482], [7.179, 9.641, 5.4], [0.771, 4.534, 8.295], [8.822, 2.155, 8.441], [4.677, 1.736, 8.32], [3.697, 4.088, 11.305], [8.435, 2.931, 7.074], [2.377, 8.822, 9.77], [6.977, 4.303, 16.933], [9.742, 5.895, 14.031], [3.76, 9.469, 13.526], [1.352, 7.004, 6.326], [7.817, 1.752, 6.089], [5.42, 7.312, 5.239], [9.778, 3.491, 6.374], [10.267, 9.232, 10.178], [3.579, 0.453, 5.883], [5.162, 10.175, 14.033], [2.006, 3.444, 6.264], [3.553, 8.205, 10.703], [9.753, 10.49, 5.732], [1.272, 7.04, 7.96], [3.278, 6.817, 11.504], [5.799, 8.831, 5.805], [3.767, 9.346, 11.895], [2.869, 7.014, 5.778], [0.541, 3.136, 10.962], [7.788, 0.97, 8.855], [6.238, 1.427, 8.644], [0.658, 9.84, 6.228], [8.306, 4.521, 10.148], [2.009, 0.063, 5.673], [9.288, 6.074, 8.317], [0.725, 9.852, 7.837], [8.14, 0.45, 10.352], [8.418, 9.357, 12.184], [3.978, 0.544, 7.461], [3.627, 3.347, 6.086], [7.99, 8.395, 13.473], [1.357, 0.781, 9.851], [5.976, 8.555, 7.398], [4.214, 4.76, 5.487], [7.401, 4.099, 7.597], [9.416, 4.929, 12.662], [9.195, 7.378, 13.685], [4.077, 1.861, 9.826], [8.189, 4.229, 11.743], [0.343, 6.007, 8.828], [5.496, 4.19, 16.307], [5.304, 5.213, 15.041], [1.115, 9.749, 9.378], [6.806, 4.931, 12.201], [4.566, 9.791, 5.322], [4.319, 6.324, 5.982], [8.068, 2.666, 12.068], [0.594, 6.159, 10.388], [6.875, 4.51, 24.23], [9.463, 2.757, 25.328], [4.212, 9.759, 25.321], [4.064, 5.298, 19.362], [9.465, 9.757, 25.326], [8.316, 1.01, 25.754], [5.466, 6.258, 23.745], [2.744, 6.259, 23.941], [1.629, 4.51, 24.232], [5.097, 8.225, 18.495], [0.225, 6.653, 19.864], [10.008, 2.704, 21.731], [9.462, 6.256, 25.327], [5.506, 4.513, 25.704], [8.592, 10.05, 19.478], [1.517, 4.237, 22.095], [0.256, 8.012, 25.694], [3.695, 9.921, 17.762], [7.418, 1.262, 17.617], [1.629, 8.01, 24.224], [3.163, 7.052, 18.721], [8.314, 4.51, 25.756], [10.018, 3.359, 17.347], [0.255, 4.505, 25.702], [0.218, 2.781, 19.834], [1.553, 1.356, 21.964], [8.136, 9.854, 21.38], [2.728, 2.766, 20.974], [5.986, 2.748, 19.435], [6.878, 8.005, 24.226], [2.641, 10.379, 14.309], [2.742, 2.762, 23.944], [1.453, 7.789, 22.145], [9.587, 0.683, 21.797], [9.199, 8.158, 21.515], [0.217, 2.752, 23.746], [6.022, 2.815, 21.501], [7.996, 6.256, 23.934], [6.594, 8.456, 21.907], [5.463, 2.768, 23.745], [6.879, 1.01, 24.226], [2.742, 9.76, 23.933], [4.917, 10.022, 21.63], [5.505, 1.011, 25.693], [8.146, 6.161, 17.127], [1.394, 3.423, 18.191], [8.316, 8.003, 25.754], [1.767, 8.011, 16.324], [7.991, 2.762, 23.939], [3.065, 8.014, 25.751], [8.118, 2.689, 20.965], [4.212, 2.761, 25.331], [2.822, 2.118, 19.008], [1.626, 1.01, 24.227], [6.689, 0.821, 22.082], [3.065, 1.008, 25.752], [4.318, 1.491, 21.419], [0.214, 9.761, 23.74], [5.506, 8.01, 25.697], [5.82, 8.485, 15.272], [0.57, 5.98, 21.653], [3.065, 4.513, 25.761], [4.214, 6.26, 25.33], [1.05, 7.218, 18.224], [5.465, 9.756, 23.738], [7.133, 7.672, 18.376], [9.432, 4.864, 21.686], [6.736, 4.614, 22.097], [0.221, 6.255, 23.747], [5.413, 6.651, 19.916], [0.256, 1.005, 25.7], [7.988, 9.757, 23.944], [2.494, 1.781, 11.94], [4.983, 5.784, 12.793], [7.623, 6.401, 20.956], [1.462, 4.902, 11.982], [2.209, 4.564, 19.67], [0.981, 2.955, 13.859], [1.511, 5.306, 17.211], [3.95, 7.927, 14.145], [4.329, 4.051, 21.008], [4.717, 7.458, 16.625], [3.164, 4.629, 13.853], [0.862, 5.988, 13.988], [9.86, 2.547, 15.323], [9.702, 7.402, 17.335], [1.752, 10.213, 16.771], [7.372, 7.409, 15.816], [9.156, 5.183, 15.35], [8.205, 5.29, 19.03], [0.962, 9.24, 18.693], [5.168, 1.133, 18.071], [7.71, 9.596, 14.553], [3.158, 9.486, 21.043], [6.525, 7.696, 13.269], [1.866, 2.235, 16.386], [7.809, 1.999, 14.727], [4.375, 4.731, 17.432], [0.962, 9.668, 21.121], [6.946, 1.065, 13.104], [3.028, 2.341, 14.391], [5.607, 9.902, 19.698], [4.93, 2.674, 15.976], [6.071, 9.651, 16.929], [2.949, 6.227, 15.751], [8.376, 9.563, 17.381], [8.246, 3.0, 18.789], [10.122, 0.423, 16.286]]}, "structure_after_r2SCAN": {"cell_angstrom": [10.5, 10.5, 31.0], "elements": "Si O Si O O Si Si O Si O O O O Si O Si O O O O Si O Si O O Si Si Si O O O O Si O O Si O O O Si O O O Si O Si O O O O O O O Si Si O O O O O O O Si Si Si O Si O O Si O O Hf Hf Hf Hf Hf O O O Hf Hf O Hf Hf O O O O O O Hf O O O O O O Hf Hf O Hf O O O O O O Hf O O O Hf O Hf O Hf Hf O O O O O Hf O Hf O O O O O Hf Hf O Hf Hf O O O O O O O O O Th Th Th O O O O O O O O Th O Th O O O O Th O O O O O O Th Th Th O O O Th Th Th O", "tags": "111100101001000000000101111000010101001010100010101100110001111111110011222122222111221121121212111112121112121222121121221212121221122121112122111111111111111111111111111111111111", "positions_angstrom": [[7.972, 5.231, 8.688], [4.827, 2.203, 12.436], [0.906, 1.66, 11.134], [10.292, 0.695, 11.91], [0.617, 8.298, 5.73], [5.634, 7.336, 8.411], [3.801, 2.539, 11.216], [6.863, 6.361, 8.861], [9.315, 10.129, 11.128], [8.092, 10.269, 7.807], [0.619, 5.64, 5.866], [4.877, 7.953, 9.742], [3.835, 1.949, 5.24], [0.667, 4.243, 6.696], [4.625, 6.351, 7.585], [8.202, 0.136, 6.212], [4.425, 3.103, 7.482], [7.179, 9.641, 5.4], [0.771, 4.534, 8.295], [8.822, 2.155, 8.441], [4.677, 1.736, 8.32], [3.59, 4.128, 11.141], [8.435, 2.931, 7.074], [2.349, 8.818, 9.68], [6.8, 4.319, 16.754], [9.604, 5.894, 13.947], [3.58, 9.512, 13.42], [1.352, 7.004, 6.326], [7.817, 1.752, 6.089], [5.42, 7.312, 5.239], [9.778, 3.491, 6.374], [10.239, 9.222, 10.178], [3.579, 0.453, 5.883], [4.97, 10.229, 13.926], [2.006, 3.444, 6.264], [3.501, 8.217, 10.637], [9.753, 10.49, 5.732], [1.272, 7.04, 7.96], [3.2, 6.836, 11.42], [5.799, 8.831, 5.805], [3.658, 9.395, 11.791], [2.869, 7.014, 5.778], [0.412, 3.133, 10.869], [7.788, 0.97, 8.855], [6.238, 1.427, 8.644], [0.658, 9.84, 6.228], [8.34, 4.513, 10.081], [2.009, 0.063, 5.673], [9.276, 6.078, 8.225], [0.725, 9.852, 7.837], [8.111, 0.434, 10.34], [8.347, 9.352, 12.152], [3.978, 0.544, 7.461], [3.627, 3.347, 6.086], [7.823, 8.374, 13.404], [1.3, 0.786, 9.831], [5.976, 8.555, 7.398], [4.214, 4.76, 5.487], [7.401, 4.099, 7.597], [9.321, 4.898, 12.6], [9.037, 7.359, 13.589], [4.052, 1.832, 9.803], [8.12, 4.204, 11.658], [0.31, 6.016, 8.801], [5.308, 4.217, 16.166], [5.149, 5.221, 14.887], [1.078, 9.75, 9.378], [6.741, 4.942, 12.042], [4.566, 9.791, 5.322], [4.319, 6.324, 5.982], [7.99, 2.646, 11.978], [0.481, 6.2, 10.36], [6.607, 4.592, 24.031], [9.195, 2.839, 25.13], [3.944, 9.841, 25.122], [3.851, 5.324, 19.209], [9.197, 9.838, 25.127], [8.048, 1.092, 25.555], [5.198, 6.34, 23.547], [2.476, 6.341, 23.742], [1.361, 4.592, 24.034], [4.829, 8.26, 18.329], [-0.051, 6.646, 19.662], [9.75, 2.782, 21.556], [9.194, 6.337, 25.129], [5.238, 4.594, 25.506], [8.474, 10.188, 19.335], [1.265, 4.301, 21.898], [-0.012, 8.094, 25.496], [3.452, 9.95, 17.588], [7.113, 1.283, 17.54], [1.361, 8.092, 24.026], [2.919, 7.057, 18.529], [8.046, 4.592, 25.558], [9.804, 3.311, 17.189], [-0.013, 4.587, 25.504], [0.017, 2.822, 19.685], [1.318, 1.404, 21.784], [7.893, 9.947, 21.208], [2.475, 2.822, 20.8], [5.729, 2.896, 19.244], [6.61, 8.086, 24.028], [2.438, 10.418, 14.16], [2.474, 2.844, 23.746], [1.201, 7.865, 21.935], [9.339, 0.758, 21.647], [8.955, 8.248, 21.307], [-0.051, 2.834, 23.548], [5.78, 2.891, 21.319], [7.728, 6.338, 23.736], [6.354, 8.52, 21.735], [5.195, 2.85, 23.546], [6.611, 1.092, 24.028], [2.474, 9.842, 23.734], [4.669, 10.062, 21.444], [5.237, 1.093, 25.495], [7.905, 6.236, 17.008], [1.165, 3.439, 18.022], [8.048, 8.084, 25.555], [1.524, 8.012, 16.156], [7.723, 2.843, 23.741], [2.797, 8.095, 25.553], [7.863, 2.754, 20.793], [3.944, 2.843, 25.132], [2.601, 2.142, 18.834], [1.358, 1.091, 24.028], [6.434, 0.892, 21.891], [2.797, 1.09, 25.554], [4.089, 1.533, 21.162], [-0.054, 9.843, 23.542], [5.238, 8.092, 25.499], [5.61, 8.505, 15.158], [0.331, 6.047, 21.465], [2.797, 4.595, 25.563], [3.946, 6.342, 25.132], [0.795, 7.218, 18.042], [5.197, 9.837, 23.539], [6.924, 7.734, 18.189], [9.192, 4.939, 21.518], [6.476, 4.692, 21.905], [-0.047, 6.337, 23.549], [5.186, 6.699, 19.718], [-0.012, 1.086, 25.502], [7.72, 9.839, 23.746], [2.412, 1.844, 11.862], [4.907, 5.774, 12.664], [7.392, 6.469, 20.796], [1.351, 4.885, 11.918], [1.988, 4.592, 19.471], [0.868, 2.977, 13.697], [1.267, 5.312, 17.026], [3.749, 7.978, 14.028], [4.065, 4.108, 20.869], [4.514, 7.451, 16.48], [3.014, 4.643, 13.705], [0.722, 6.01, 13.892], [9.671, 2.612, 15.119], [9.457, 7.47, 17.148], [1.483, 10.21, 16.605], [7.13, 7.357, 15.589], [9.007, 5.161, 15.24], [7.958, 5.321, 18.872], [0.717, 9.248, 18.513], [4.861, 1.177, 18.01], [7.522, 9.586, 14.463], [2.939, 9.532, 20.797], [6.355, 7.741, 13.075], [1.684, 2.214, 16.229], [7.637, 1.953, 14.613], [4.178, 4.744, 17.274], [0.709, 9.737, 20.907], [6.799, 1.026, 12.983], [2.908, 2.369, 14.307], [5.42, 9.934, 19.526], [4.739, 2.698, 15.834], [5.834, 9.673, 16.768], [2.73, 6.26, 15.592], [8.135, 9.662, 17.257], [7.996, 3.043, 18.606], [9.875, 0.447, 16.128]]}, "run_times": ["melt and quench of 2 cells with the learned potential PET-MAD, 64 runs (180 atoms): 2,198 to 5,347 s each on 4 vCPUs (AMD EPYC, Intel Xeon).", "r²SCAN relaxation, 127 runs (180 atoms): 214 to 1,680 s each on 16 vCPUs (AMD EPYC, Intel Xeon).", "HSE06 single point, 4 runs (180 atoms): 546 to 1,137 s each on 16 vCPUs (AMD EPYC, Intel Xeon)."]}